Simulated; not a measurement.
{"formula": "Ni(VO)2(PO4)2·4H2O", "space_group": "I4/m", "property": "dielectric response", "method": {"name": "r²SCAN+U (U = 2.4 eV on Ni and 1 eV on V) finite displacements for the vibrations and the Born charges, by forces and Berry phases, and HSE06 perturbation theory for the electronic permittivity, at 0 K, in its magnetic order", "program": "dft", "known_error": "In our tests of this method on magnetic insulators in which HSE06 gave a value, most of them with a U, the electronic permittivity was typically 5% from the measured one (12 crystals, whose mean errors reached 10%), and the static one typically 7% (15, many measured at room temperature, whose mean errors reached 21%), but no tested crystal was molecular or hydrogen-bonded."}, "notes": ["Perturbation theory here doesn't take r²SCAN with spin, so the electronic permittivity is HSE06's, on the same structure.", "Harmonic stretches of bonds to H lie several per cent above the real ones.", "Any group that turns in the real crystal, and would add to the static permittivity, is held here in one orientation.", "The indices and the reflectance, at normal incidence, hold well below the gap and above the vibrations, and the polarisability is by Clausius and Mossotti's relation. A single permittivity is a mean over directions, and the single index and the reflectance follow from the mean electronic permittivity. The principal indices are listed lowest first, and the birefringence is their spread.", "Tensors have x along a and y in the plane of a and b, and a Born tensor is that of the atom at its site's listed position, with a row for each direction of the field. An element's sites are numbered in the structure's order.", "The listed frequencies are harmonic, at Γ and transverse, with each degenerate set given once. Stability away from Γ wasn't calculated.", "The remaining notes are on the crystal's structure and ground state.", "In our tests on oxides, the gap in r²SCAN with a U missed measured ones by 0.5 eV on average, and was about as often too wide as too narrow.", "r²SCAN+U can choose the wrong magnetic order, or give one to a crystal that really has none."], "caution": "The crystal's structure or ground state is in some doubt; see the notes after the results.", "structure": {"cell": {"a": 6.242, "c": 13.286}, "sites": [["Ni", "2a", 0, 0, 0], ["V", "4e", 0, 0, 0.2758], ["H", "16i", 0.1505, 0.3177, 0.4405], ["P", "4d", 0, 0.5, 0.25], ["O", "4e", 0, 0, 0.1551], ["O", "8h", 0.2005, 0.7407, 0], ["O", "16i", 0.0257, 0.3026, 0.3184]], "relaxed_in": "r²SCAN+U (U = 2.4 eV on Ni and 1 eV on V)", "starting_structure": "a calculated one from the Materials Project"}, "values": {"static_permittivity": 5.79, "electronic_permittivity": 2.82, "ionic_permittivity": 2.98, "refractive_index": 1.68, "principal_refractive_indices": [1.676, 1.68, 1.68], "birefringence": 0.004, "reflectance_below_the_gap": 0.064, "electronic_polarisability_Å3_per_formula_unit": 23.3, "static_permittivity_tensor": [[5.75, 0, 0], [0, 5.75, 0], [0, 0, 5.89]], "electronic_permittivity_tensor": [[2.82, 0, 0], [0, 2.82, 0], [0, 0, 2.81]], "born_charges_e": [{"site": "Ni", "mean": 2.07, "tensor": [[2.01, 0.01, 0], [-0.01, 2.01, 0], [0, 0, 2.19]]}, {"site": "V", "mean": 3.38, "tensor": [[3.89, -0.06, 0], [0.06, 3.89, 0], [0, 0, 2.35]]}, {"site": "H", "mean": 0.62, "tensor": [[0.45, -0.01, 0.34], [0.02, 0.33, 0.08], [0.31, 0.01, 1.07]]}, {"site": "P", "mean": 3.67, "tensor": [[4.51, 0.2, 0], [-0.2, 4.51, 0], [0, 0, 1.98]]}, {"site": "O1", "mean": -1.15, "tensor": [[-0.69, -0.01, 0], [0.01, -0.69, 0], [0, 0, -2.07]]}, {"site": "O2", "mean": -1.08, "tensor": [[-0.81, 0.24, 0], [0.19, -1.0, 0], [0, 0, -1.42]]}, {"site": "O3", "mean": -1.81, "tensor": [[-1.13, -0.02, -0.21], [0.04, -3.11, 0.35], [-0.16, 0.02, -1.2]]}], "infrared_active_frequencies_cm-1": [101, 194, 194, 235, 252, 287, 301, 366, 391, 439, 522, 544, 669, 769, 897, 1007, 1010, 1118, 1599, 3467, 3518], "permittivity_that_each_adds": [0.05, 0.0, 0.22, 0.03, 0.25, 0.09, 0.17, 0.03, 0.45, 0.72, 0.29, 0.03, 0.05, 0.06, 0.0, 0.41, 0.01, 0.05, 0.01, 0.01, 0.05], "other_optical_frequencies_cm-1": [95, 117, 145, 148, 207, 214, 224, 234, 236, 261, 279, 311, 380, 424, 450, 500, 511, 555, 575, 577, 633, 789, 843, 856, 867, 974, 989, 1000, 1011, 1032, 1612, 1634, 3462, 3502, 3511, 3525], "highest_polar_longitudinal_frequency_cm-1": 3604}, "ground_state": {"method": "r²SCAN+U", "program": "dft", "energy_above_hull_meV_per_atom": 0, "magnetic_order": "ferromagnetic", "kind_of_order_is_decided_in_this_method": false}, "notes_on_the_results": {"notes": ["Of the 2.98 that the ions add to the mean permittivity, 0.72 comes from the vibration at 439 cm⁻¹ (kinetic energy 58% O and 35% V), 0.45 from that at 391 cm⁻¹ (63% O and 26% Ni) and 0.41 from that at 1007 cm⁻¹ (58% O and 40% P). The lowest vibration that adds 0.1 or more is at 194 cm⁻¹ (64% Ni, 20% O and 12% P), and adds 0.22. The polar vibrations' mean frequency, weighted by what each adds and taken over inverse squares, is 365 cm⁻¹. That leaves out those under 194 cm⁻¹, which together add only 0.06.", "The lowest optical vibration's kinetic energy is 95% O, and the highest one's 92% H.", "The structure's symmetry forbids piezoelectricity.", "For comparison, the crystal was relaxed again and calculated wholly in PBEsol, with a U of 6.2 eV on Ni and 2.4 eV on V. Its volume there is 0.4% smaller. Its gap on the k-mesh is then 2.14 eV. That gives a mean electronic permittivity of 3.12 and a static one of 6.17, with the lowest vibration at 102 cm⁻¹. That relaxation, and any run in PBEsol with phonons or Berry phases, count in this record's times, but not in its values.", "The remaining notes are on the crystal's structure and ground state.", "The magnetic order is undecided, since the lowest states are too close to rank with confidence.", "The gap depends on the order: in r²SCAN+U and on the same k-points, another state, with opposed spins and no net moment, has a gap that is 0.20 eV wider."]}, "run_times": {"this_property": ["r²SCAN+U finite-difference Γ-point phonons with their ground state (27 atoms, 75 k-points, spin-polarised): 6.9 min on 16 vCPUs (AMD EPYC).", "r²SCAN+U single point with Berry-phase polarisation, 27 runs (27 atoms, 5×5×5 k-mesh, spin-polarised): 14 to 41 s each on 16 vCPUs, summing to 13 min.", "HSE06 single point (27 atoms, 16 k-points, spin-polarised): 86 s on 16 vCPUs (AMD EPYC).", "HSE06 DFPT permittivity and Born charges with their ground state (27 atoms, 16 k-points, further k-points of its own for the field's response, spin-polarised): 2.6 min on 32 vCPUs (AMD EPYC).", "PBEsol+U single point, 2 runs (27 atoms, 32 k-points, spin-polarised): 12 s each on 4 vCPUs (AMD EPYC).", "PBEsol+U single point (27 atoms, 144 k-points, spin-polarised): 11 s on 16 vCPUs (AMD EPYC).", "PBEsol+U search for the lowest filling of the orbitals (27 atoms, 16 k-points, spin-polarised, light settings): 33 s on 4 vCPUs (AMD EPYC).", "PBEsol+U relaxation (27 atoms, 32 k-points, spin-polarised, 7 steps): 14 s on 16 vCPUs (AMD EPYC).", "PBEsol+U single point with band energies, 2 runs (27 atoms, 144 k-points, spin-polarised): 14 s (bands at 49 k-points) and 14 s (bands at 27 k-points) on 16 vCPUs (AMD EPYC).", "PBEsol+U DFPT Γ-point phonons, permittivity and Born charges with their ground state (27 atoms, 75 k-points, further k-points of its own for the field's response, spin-polarised): 1.7 min on 16 vCPUs (AMD EPYC).", "Together these used 8.0 vCPU-hours."]}}